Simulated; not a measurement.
{"property": "binding energies and charge levels of a defect pair", "host": "wurtzite GaN", "formula": "GaN", "space_group": "P6_3mc", "defect": "Li on a site of Ga next to an interstitial Li", "symbol": "Li_Ga–Li_i", "method": "The defects' values and the gaps are calculated by DFT, and not measured. The main ones are the hybrid HSE06's, with r²SCAN's beside them where those were obtained. The program is the DFT code, a plane-wave PAW code, at 420 eV, with one mean-value k-point in each supercell. In every functional the cell is held at r²SCAN's lattice, and the host's sites and the distances between them are r²SCAN's. At each charge r²SCAN relaxed many starts in the small cell (sites, bonds made or broken, spins and random moves), and the best of those in the main cell. HSE06 then relaxed the best few at the charges that might be stable, with further starts where a carrier might settle on one atom. Charged cells have Kumagai and Oba's correction (Phys. Rev. B 89, 195205), by our own code, with the static permittivity. Band edges are the perfect crystal's in the same functional, a hybrid's from a coarse mesh plus r²SCAN's change to a fine one, and they aren't shifted to the measured gap. As a check of the size, r²SCAN's lowest structures were relaxed again in the large cell. There is no spin–orbit coupling, dispersion term or vibrational energy. Each run's spin is collinear and fixed. Open shells with no net spin were tried only on dangling bonds in a covalent crystal, or where some moments had turned over by themselves. Holes on separate anions were mostly tried only with parallel spins, so their net spin is undecided.", "known_error": "Against 60 measured levels of pairs, most of them in Si and none a deep one in an oxide, this method's HSE06 missed by 0.09 eV on average and by at most 0.42, so close levels or spins may be in the wrong order, and 14 of the 60 came out metastable or at or beyond a band's edge. Against 18 measured binding energies HSE06 missed by 0.21 eV on average and by at most 0.74, nearly always binding too strongly. Other functionals' values weren't checked against measurements. Levels in wide-gap oxides and nitrides are probably less sure, since they move with the share of exact exchange. The large cell moved about 95% of r²SCAN's levels and bindings by 0.09 eV or less, though it tends to move a layered host's further. Searching 61 defects again, with three times the random moves, found a lower state in HSE06 for 5 of them, by 0.2 to 0.5 eV, and at 7 of 183 stable charges.", "definitions": "The two parts are nearest neighbours of their kinds of site, and an interstitial lies beside its partner or on an atom beside it. A binding energy is the separate parts' energy less the pair's, so it's positive where they attract. At a fixed charge the parts share it in the cheapest way that their counted states allow, which may leave a hole (h⁺) or an electron (e⁻) to the crystal. At a given Fermi level each has its own stable charge, and electrons come and go at that level. A neutral defect is the lowest of its neutral state and its charged ones with their carriers given to the crystal, at the band's edge or self-trapped. Each charge has the lowest sites, shape and spin that were found for it, so a level may join states on unlike sites. Levels are thermodynamic. Stable charges, structures and unlabelled values are HSE06's. A level at or just beyond an edge is of a localised state, and may lie inside the real gap, above all where HSE06's is too narrow. Another functional's values are for the same charges, from its own valence band, and may lie outside its own gap. They're left out where no such state was obtained in it, or its lowest isn't counted. A state isn't counted if a carrier has over 30% of its weight spread on the far half of the atoms, so shallow, hydrogen-like levels are missing, and such a donor or acceptor shows as charged across the gap. Nor is one in which the host breaks down at an extreme charge, by joining its anions with more holes than the parts bring or by further atoms leaving their sites, though most that have a milder charge's shape do count, as do most pairs with v_O at +2. Such states weren't searched in full. A state's energy is its cell's less the perfect cell's, with its electrons exchanged at the valence band's top and no reservoir for its atoms. Its nearest atoms are in Å from its middle. An atom's moment is the spin in its share of the cell, which can be a neighbour's dangling bond's. A small v is a vacancy.", "notes_with_values_in_HSE06_unless_they_name_another_method": ["Some of these results are doubtful; see the notes after them."], "band_gap_eV": {"HSE06": 3.2, "r2SCAN": 2.35}, "binding_energies": {"at_fixed_charge": [{"reaction": "Li_Ga(0) + Li_i(+1) → Li_Ga–Li_i(+1)", "binding_eV": {"HSE06": 0.8}}, {"reaction": "Li_Ga(-1) + Li_i(+1) → Li_Ga–Li_i(0)", "binding_eV": {"HSE06": 1.17, "r2SCAN": 1.22, "r2SCAN_in_the_large_cell": 1.21}}, {"reaction": "Li_Ga(-2) + Li_i(+1) → Li_Ga–Li_i(-1)", "binding_eV": {"HSE06": 1.76, "r2SCAN": 1.72, "r2SCAN_in_the_large_cell": 1.72}}], "by_fermi_level_in_HSE06": [{"fermi_level": "the valence band's top", "reaction": "Li_Ga(+1) + Li_i(+1) + e⁻ → Li_Ga–Li_i(+1)", "doubt": "Undecided, since in HSE06 it would move by -0.7 eV with the rearranged states that aren't counted.", "binding_eV": {"HSE06": 0.76}}, {"fermi_level": "mid-gap", "reaction": "Li_Ga(-2) + Li_i(+1) → Li_Ga–Li_i(-1)", "binding_eV": {"HSE06": 1.76}}, {"fermi_level": "the conduction band's bottom", "reaction": "Li_Ga(-2) + Li_i(+1) → Li_Ga–Li_i(-1)", "binding_eV": {"HSE06": 1.76}}], "between_neutral_defects_in_HSE06": {"binding_eV": {"HSE06": 3.78}, "with_their_carriers_in_the_crystal": ["Li_i(+1)"]}}, "stable_charges_in_HSE06": [1, 0, -1], "charge_transition_levels": [{"transition": "(+1/0)", "above_valence_band_eV": {"HSE06": 0.22}, "below_conduction_band_in_HSE06_eV": 2.97}, {"transition": "(0/-1)", "above_valence_band_eV": {"HSE06": 0.58, "r2SCAN": 0.22, "r2SCAN_in_the_large_cell": 0.21}, "below_conduction_band_in_HSE06_eV": 2.61}], "parts_alone": {"Li_Ga": {"stable_charges_in_HSE06": [1, 0, -1, -2], "charge_transition_levels": [{"transition": "(+1/0)", "above_valence_band_eV": {"HSE06": 0.05, "r2SCAN": -0.15, "r2SCAN_in_the_large_cell": -0.08}, "below_conduction_band_in_HSE06_eV": 3.15}, {"transition": "(0/-1)", "above_valence_band_eV": {"HSE06": 0.59, "r2SCAN": 0.26, "r2SCAN_in_the_large_cell": 0.24}, "below_conduction_band_in_HSE06_eV": 2.61}, {"transition": "(-1/-2)", "above_valence_band_eV": {"HSE06": 1.17, "r2SCAN": 0.72, "r2SCAN_in_the_large_cell": 0.72}, "below_conduction_band_in_HSE06_eV": 2.03}]}, "Li_i": {"stable_charges_in_HSE06": [1], "charge_transition_levels": []}}, "states": [{"method": "HSE06", "charge": 3, "stable_for_fermi_levels_eV": null, "net_spin_μB": 0, "structure": "One Li lies between the sites, with 3 N at 1.91 to 1.93 Å and 6 Ga at 2.30 to 2.40 Å. One Li lies on a 4-fold site of Ga, with 4 N at 1.99 to 2.14 Å. Those two atoms are 3.89 Å apart.", "energy_eV": {"HSE06": 3378.581}, "of_which_Kumagai_Oba_correction_eV": 0.771}, {"method": "HSE06", "charge": 2, "stable_for_fermi_levels_eV": null, "net_spin_μB": 3, "structure": "One Li lies between the sites, with 3 N at 1.94 to 1.95 Å and 6 Ga at 2.31 to 2.40 Å. One Li lies on a 4-fold site of Ga, with 4 N at 1.98 to 2.16 Å. Those two atoms are 4.23 Å apart. Its largest moments, in μB, are 0.75 on N, 0.74 on N, 0.74 on N, 0.14 on Li and 0.11 on N.", "energy_eV": {"HSE06": 3377.264}, "of_which_Kumagai_Oba_correction_eV": 0.469}, {"method": "HSE06", "charge": 1, "stable_for_fermi_levels_eV": [0.0, 0.22], "net_spin_μB": 2, "structure": "One Li lies between the sites, with 4 N at 1.96 to 2.15 Å, 1 Li at 2.08 Å and 3 Ga at 2.48 to 2.51 Å. One Li lies between the sites, with 3 N at 1.96 to 2.04 Å, 1 Li at 2.08 Å and 4 Ga at 2.43 to 2.63 Å. A 4-fold site of Ga is empty, 1.02 Å from the Li and 1.31 Å from the Li. Those two atoms are 2.08 Å apart. Its largest moments, in μB, are 0.76 on N and 0.76 on N.", "energy_eV": {"HSE06": 3376.345}, "of_which_Kumagai_Oba_correction_eV": 0.09, "nearest_atoms": ["Li -0.41 -0.23 -0.89", "Li 0.70 0.40 0.76", "N -0.27 1.68 -0.50", "N 1.32 -1.07 -0.50", "N -0.29 -0.17 2.36", "N -2.12 -1.22 -0.62", "N -0.30 -0.18 -3.04", "Ga 1.30 2.66 0.07", "Ga 2.95 -0.20 0.07", "Ga -1.95 -1.12 -2.61", "Ga -0.29 1.72 -2.45", "Ga 1.35 -1.11 -2.45", "N 1.29 2.56 2.05", "N 2.87 -0.17 2.05", "Ga -0.33 1.76 2.77", "Ga 1.37 -1.16 2.77"], "next_state_found": {"method": "HSE06", "higher_by_eV": {"HSE06": 0.28}, "net_spin_μB": 2, "structure": "One Li lies on a 4-fold site of Ga, with 4 N at 2.05 to 2.15 Å and 1 Li at 2.17 Å. One Li lies between the sites, with 3 N at 1.86 to 2.00 Å, 1 Li at 2.17 Å and 5 Ga at 2.35 to 2.49 Å. Those two atoms are 2.17 Å apart. Its largest moments, in μB, are 0.76 on N, 0.75 on N and 0.10 on Li."}}, {"method": "HSE06", "charge": 0, "stable_for_fermi_levels_eV": [0.22, 0.58], "net_spin_μB": 1, "structure": "One Li lies 0.90 Å from a 4-fold site of Ga, with 4 N at 1.85 to 2.29 Å, 1 Li at 2.03 Å and 3 Ga at 2.47 to 2.58 Å. One Li lies between the sites, with 3 N at 1.96 to 2.05 Å, 1 Li at 2.03 Å and 4 Ga at 2.43 to 2.62 Å. Those two atoms are 2.03 Å apart. Its largest moments, in μB, are 0.75 on N.", "energy_eV": {"HSE06": 3376.569}, "of_which_Kumagai_Oba_correction_eV": 0, "nearest_atoms": ["Li -0.58 0.33 -0.77", "Li 0.58 -0.33 0.77", "N -2.17 1.25 -0.58", "N -0.44 0.25 2.34", "N 1.20 1.15 -0.50", "N -0.39 -1.62 -0.50", "N -0.46 0.26 -3.05", "Ga 1.16 -2.59 0.06", "Ga 2.82 0.28 0.06", "Ga -2.11 1.22 -2.49", "N 2.72 0.25 2.05", "N 1.14 -2.49 2.05", "Ga -0.43 -1.61 -2.45", "Ga 1.18 1.18 -2.45", "Ga 1.22 1.25 2.76", "Ga -0.47 -1.68 2.76"], "next_state_found": {"method": "HSE06", "higher_by_eV": {"HSE06": 0.14}, "net_spin_μB": 1, "structure": "One Li lies 0.40 Å from a 4-fold site of Ga, with 3 N at 1.84 to 2.05 Å and 1 Li at 2.09 Å. One Li lies between the sites, with 4 N at 1.89 to 2.26 Å, 1 Li at 2.09 Å and 4 Ga at 2.29 to 2.51 Å. Those two atoms are 2.09 Å apart. Its largest moments, in μB, are 0.76 on N."}}, {"method": "HSE06", "charge": -1, "stable_for_fermi_levels_eV": [0.58, 3.2], "net_spin_μB": 0, "structure": "One Li lies 0.35 Å from a 4-fold site of Ga, with 4 N at 1.84 to 2.26 Å and 1 Li at 1.92 Å. One Li lies between the sites, with 5 N at 1.89 to 2.40 Å, 1 Li at 1.92 Å and 4 Ga at 2.33 to 2.54 Å. Those two atoms are 1.92 Å apart.", "energy_eV": {"HSE06": 3377.153}, "of_which_Kumagai_Oba_correction_eV": 0.231, "nearest_atoms": ["Li -0.72 0.42 -0.47", "Li 0.72 -0.42 0.47", "N -2.26 1.30 -0.96", "N -0.47 0.27 1.77", "N 1.17 1.17 -0.87", "N -0.44 -1.60 -0.87", "Ga 2.79 0.33 -0.32", "Ga 1.11 -2.58 -0.32", "N 2.67 0.27 1.67", "N 1.09 -2.46 1.67", "Ga 1.08 1.22 2.37", "Ga -0.52 -1.55 2.37", "N 2.70 -1.56 -0.89"], "next_state_found": {"method": "HSE06", "higher_by_eV": {"HSE06": 0.03}, "net_spin_μB": 0, "structure": "One Li lies between the sites, with 1 Li at 1.74 Å, 4 N at 1.92 to 1.95 Å and 3 Ga at 2.34 Å. One Li lies 0.46 Å from a 4-fold site of Ga, with 1 Li at 1.74 Å and 4 N at 1.79 to 2.18 Å. Those two atoms are 1.74 Å apart."}}], "search": {"charges_tried": [-3, -2, -1, 0, 1, 2, 3, 4, 5], "r2SCAN_relaxations_in_the_small_cell": 520, "r2SCAN_relaxations_in_the_main_cell": 44, "HSE06_relaxations": 24}, "host_crystal": {"lattice": "relaxed in r²SCAN", "primitive_cell_Å": ["3.1830 0.0000 0.0000", "-1.5915 2.7566 0.0000", "0.0000 0.0000 5.1833"], "atoms_Å": ["Ga 0.0000 1.8377 0.0001", "Ga 1.5915 0.9189 2.5917", "N 0.0000 1.8377 1.9530", "N 1.5915 0.9189 4.5447"], "static_permittivity_in_r2SCAN_xx_yy_zz": [9.6, 9.6, 10.6], "supercells": {"small": {"atoms": 72, "nearest_image_Å": 9.9}, "main": {"atoms": 156, "nearest_image_Å": 12.6, "matrix": [[3, -1, 1], [-2, -3, 2], [1, -2, -2]], "k_point": [0.23, 0.27, 0.25]}, "large": {"atoms": 312, "nearest_image_Å": 16.4}}}, "notes_on_the_results": {"notes_with_values_in_HSE06_unless_they_name_another_method": ["Li_Ga(+1) has another spin within 0.1 eV, so its spin is undecided.", "Li_Ga(+3) has a state in which atoms of the host have joined or left their sites to take the further holes, which isn't counted. It would lie under the less positive charges for a Fermi level below 0.22 eV.", "Li_Ga(+4) has a state in which atoms of the host have joined or left their sites to take the further holes, which isn't counted. It would lie under the less positive charges for a Fermi level below 0.18 eV."]}, "run_times": ["search of many r²SCAN relaxations, four at a time, in the small cell, 13 runs (72 to 73 atoms): 485 to 1,649 s each on 16 vCPUs (AMD EPYC, Intel Xeon).", "r²SCAN relaxation, in the main cell, 45 runs: 49 to 314 s each on 8 vCPUs (AMD EPYC, Intel Xeon).", "HSE06 band edges, in the primitive cell (4 atoms): 11 s on 32 vCPUs (AMD EPYC).", "r²SCAN band edges, in the primitive cell, 2 runs (4 atoms): 6 to 9 s each on 32 vCPUs (AMD EPYC).", "HSE06 relaxation, in the main cell, 25 runs: 6 to 25 s each on one H100.", "r²SCAN relaxation, in the large cell: 58 s on 32 vCPUs (AMD EPYC).", "r²SCAN relaxation, in the large cell, 3 runs: 5 to 11 s each on one H100."]}